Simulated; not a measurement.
{"formula": "CoFeAlO4", "space_group": "P4_122", "property": "electronic permittivity and Born charges", "method": {"name": "HSE06 perturbation theory, with the ions held, on the structure from r²SCAN+U (U = 2.3 eV on Co and 2.5 eV on Fe), in its magnetic order", "program": "dft", "known_error": "In our tests of HSE06 on 15 magnetic insulators, beside four in which it gave no value or didn't finish, the electronic permittivity was typically 6% from the measured one, and no crystal's mean error was much over 10%, except in two compounds of Eu, whose values were 20 and 51% too high."}, "notes": ["The indices and the reflectance, at normal incidence, hold well below the gap and above the vibrations, and the polarisability is by Clausius and Mossotti's relation. A single permittivity is a mean over directions, and the single index and the reflectance follow from the mean electronic permittivity. The principal indices are listed lowest first, and the birefringence is their spread.", "Tensors have x along a and y in the plane of a and b, and a Born tensor is that of the atom at its site's listed position, with a row for each direction of the field. An element's sites are numbered in the structure's order.", "The structure's stability wasn't tested in HSE06.", "The remaining notes are on the crystal's structure and ground state.", "In our tests on oxides, the gap in r²SCAN with a U missed measured ones by 0.5 eV on average, and was about as often too wide as too narrow.", "r²SCAN+U can choose the wrong magnetic order, or give one to a crystal that really has none."], "values": {"electronic_permittivity": 4.21, "refractive_index": 2.05, "principal_refractive_indices": [2.05, 2.05, 2.056], "birefringence": 0.006, "reflectance_below_the_gap": 0.119, "electronic_polarisability_Å3_per_formula_unit": 8.75, "electronic_permittivity_tensor": [[4.2, 0, 0], [0, 4.2, 0], [0, 0, 4.23]], "born_charges_e": [{"site": "Co", "mean": 2.26, "tensor": [[2.26, 0.01, -0.15], [0.01, 2.26, 0.15], [0.09, -0.09, 2.25]]}, {"site": "Fe", "mean": 3.52, "tensor": [[3.72, 0, -0.53], [0, 3.29, 0], [-0.65, 0, 3.55]]}, {"site": "Al", "mean": 2.99, "tensor": [[3.51, 0, 0.47], [0, 2.54, 0], [0.37, 0, 2.94]]}, {"site": "O1", "mean": -2.19, "tensor": [[-2.16, 0.21, -0.12], [0.16, -2.06, -0.05], [-0.07, -0.05, -2.35]]}, {"site": "O2", "mean": -2.19, "tensor": [[-2.09, -0.17, 0.02], [-0.2, -2.48, -0.2], [0.03, -0.23, -2.02]]}]}, "structure": {"cell": {"a": 5.865, "c": 8.25}, "sites": [["Co", "4c", 0.2509, 0.2509, 0.375], ["Fe", "4a", 0, 0.2573, 0], ["Al", "4b", 0.5, 0.2576, 0], ["O", "8d", 0.032, 0.2622, 0.7546], ["O", "8d", 0.2622, 0.4801, 0.9812]], "relaxed_in": "r²SCAN+U (U = 2.3 eV on Co and 2.5 eV on Fe)", "starting_structure": "a calculated one from the Open Quantum Materials Database"}, "ground_state": {"method": "r²SCAN+U", "program": "dft", "energy_above_hull_meV_per_atom": 11, "magnetic_order": "ferrimagnetic"}, "run_times": {"this_property": ["HSE06 single point (28 atoms, 3×3×3 k-mesh, spin-polarised): 4.2 min on 16 vCPUs (AMD EPYC).", "HSE06 DFPT permittivity and Born charges with their ground state (28 atoms, 3×3×3 k-mesh, further k-points of its own for the field's response, spin-polarised): 4.2 min on 32 vCPUs (AMD EPYC).", "Together these used 3.4 vCPU-hours."]}}